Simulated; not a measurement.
{"series": "Capture at the levels of Cu_Hf in Hf₀.₅Zr₀.₅O₂ in hafnia's polar orthorhombic form, with Hf and Zr in alternate (001) planes", "what_changes": "the charge", "about": "These values are gathered from the members' own records, and the series may have further members that aren't given here. A pair of members is compared in the methods that have both. The methods disagree on it if two put it in opposite orders, each by more than any stated margin, and it's otherwise too close to tell if one is within that margin. Signs are counted likewise. A percentage is null where the mean size is within the margin. Agreement between methods doesn't show that they're right.", "quantities": [{"quantity": "the level above the valence band, in eV", "methods_and_checks": ["DFT, in supercells of 120 to 224 sites, with the screened hybrid HSE06, r²SCAN with 1/ε∞ of exact exchange (DD-r²SCAN), the middle-range hybrid HISS and plain r²SCAN. Each has its own band edges and its own curves, along the line between the two charges' minima. A small v is a vacancy. HSE06's levels passed their lab check, missing 55 measured ones, mostly in Si, Ge and GaN, by 0.13 eV on average (10% of the gap), while HISS's and r²SCAN's failed it. HSE06's differences within a host missed by 0.14 eV, nearly their own mean size, its only three in oxides were about 0.4 eV too shallow, and no gate oxide or silicon nitride was checked."], "members": [{"member": "(+1/0)", "note": "+1 is never the stable charge. Its own record has further notes. It's outside the gap in r²SCAN. The search for starts, in HSE06 or r²SCAN, met a state well under its own lowest Cu_Hf(+1), at this charge or another, in which the host had rearranged further or another defect had formed. That state wasn't taken as a start. The search for starts, in HSE06 or r²SCAN, met a state well under its own lowest Cu_Hf(0), at this charge or another, in which the host had rearranged further or another defect had formed. That state wasn't taken as a start.", "HSE06": 0.5, "DD-r²SCAN": 0.91, "HISS": 1.05}, {"member": "(0/-1)", "note": "Its own record has further notes. The search for starts, in HSE06 or r²SCAN, met a state well under its own lowest Cu_Hf(0), at this charge or another, in which the host had rearranged further or another defect had formed. That state wasn't taken as a start.", "HSE06": 1.04, "DD-r²SCAN": 1.49, "HISS": 1.61, "r²SCAN": 0.35}, {"member": "(-1/-2)", "HSE06": 1.41, "DD-r²SCAN": 1.84, "HISS": 1.65, "r²SCAN": 1.25}, {"member": "(-2/-3)", "HSE06": 3.96, "DD-r²SCAN": 4.53, "r²SCAN": 3.08}]}, {"quantity": "the mean of the two charges' relaxation energies, in eV", "methods_and_checks": ["DFT, in supercells of 120 to 224 sites, with the screened hybrid HSE06, r²SCAN with 1/ε∞ of exact exchange (DD-r²SCAN), the middle-range hybrid HISS and plain r²SCAN. Each has its own band edges and its own curves, along the line between the two charges' minima. A small v is a vacancy. These missed their lab check: 20 in HSE06, mostly in GaN, were too large by 0.17 eV on average (53% of their mean), as an offset and not a factor, though changes within a host were good to 28%."], "members": [{"member": "(+1/0)", "note": "+1 is never the stable charge. Its own record has further notes. HSE06's and r²SCAN's rest on an extended curve.", "DD-r²SCAN": 1.02, "HISS": 1.14}, {"member": "(0/-1)", "note": "Its own record has further notes. r²SCAN's rests on an extended curve.", "HSE06": 1.14, "DD-r²SCAN": 1.23, "HISS": 1.29, "r²SCAN": 0.92}, {"member": "(-1/-2)", "HSE06": 0.97, "DD-r²SCAN": 1.03, "HISS": 1.08, "r²SCAN": 0.85}, {"member": "(-2/-3)", "HSE06": 1.24, "DD-r²SCAN": 1.21, "r²SCAN": 1.17}]}, {"quantity": "the classical barrier to capturing an electron, in eV, where the level is in the gap and the curves give one under 2.5", "methods_and_checks": ["DFT, in supercells of 120 to 224 sites, with the screened hybrid HSE06, r²SCAN with 1/ε∞ of exact exchange (DD-r²SCAN), the middle-range hybrid HISS and plain r²SCAN. Each has its own band edges and its own curves, along the line between the two charges' minima. A small v is a vacancy. These missed their lab check: half of 16 in HSE06 were 0.12 to 2.3 eV where the measured activation energy is under 0.09, so a high one doesn't show that the real capture is slow."], "members": [{"member": "(+1/0)", "note": "+1 is never the stable charge. Its own record has further notes. HSE06's is over 2.5."}, {"member": "(0/-1)", "note": "Its own record has further notes. HSE06's is over 2.5."}, {"member": "(-1/-2)", "note": "HSE06's is over 2.5. r²SCAN's rests on an extended curve."}, {"member": "(-2/-3)"}]}, {"quantity": "the classical barrier to capturing a hole, in eV, where the level is in the gap and the curves give one under 2.5", "methods_and_checks": ["DFT, in supercells of 120 to 224 sites, with the screened hybrid HSE06, r²SCAN with 1/ε∞ of exact exchange (DD-r²SCAN), the middle-range hybrid HISS and plain r²SCAN. Each has its own band edges and its own curves, along the line between the two charges' minima. A small v is a vacancy. These missed their lab check: half of 16 in HSE06 were 0.12 to 2.3 eV where the measured activation energy is under 0.09, so a high one doesn't show that the real capture is slow."], "members": [{"member": "(+1/0)", "note": "+1 is never the stable charge. Its own record has further notes. HSE06's rests on an extended curve.", "HSE06": 0.05, "DD-r²SCAN": 0.0, "HISS": 0.0}, {"member": "(0/-1)", "note": "Its own record has further notes. DD-r²SCAN's, HISS's and r²SCAN's rest on an extended curve.", "HSE06": 0.0, "DD-r²SCAN": 0.02, "HISS": 0.01, "r²SCAN": 0.08}, {"member": "(-1/-2)", "note": "r²SCAN's rests on an extended curve.", "HSE06": 0.07, "r²SCAN": 0.07}, {"member": "(-2/-3)", "note": "HSE06's rests on an extended curve."}]}]}